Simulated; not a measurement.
{"formula": "Sr3CuAu", "space_group": "C2/m", "property": "Bader charges", "method": {"name": "r²SCAN, with Bader's analysis of the density", "program": "our DFT code", "known_error": "In our tests on over 100 crystals, our DFT code's and VASP's mean charges of an element differed by 0.01 e in the median, and by about 0.3 e at most, in perchlorates, where our DFT code's match a calculation with all the electrons."}, "notes": ["Sites are numbered by element in the order of the structure's list, and are given only where an element's atoms differ by 0.05 e or more.", "A Bader charge is not an oxidation state: in a salt it's usually smaller, and in an alloy it also counts how the atoms share the space.", "Our own script averages the atoms' charges, and gives any maximum of the density on a bond between two like atoms of a non-metal or metalloid to those atoms.", "Electrons between the atoms, as in an electride, count as an atom's unless the density has a maximum there.", "The values leave out spin–orbit coupling."], "caution": "The crystal's structure or ground state is in some doubt; see the notes after the results.", "values": {"mean_charges_e": {"Sr": 1.06, "Cu": -1.25, "Au": -1.92}, "charges_of_unlike_sites_e": {"Sr1": 1.13, "Sr2": 1.26, "Sr3": 0.78}, "mean_basin_volumes_Å3": {"Sr": 28.5, "Cu": 33.6, "Au": 49.8}}, "structure": {"cell": {"a": 17.338, "b": 4.327, "c": 9.006, "beta": 92.41}, "sites": [["Sr", "4i", 0.0515, 0, 0.3287], ["Sr", "4i", 0.2379, 0, 0.6861], ["Sr", "4i", 0.3946, 0, 0.0649], ["Cu", "4i", 0.2235, 0, 0.0403], ["Au", "4i", 0.3948, 0, 0.4251]], "relaxed_in": "r²SCAN", "starting_structure": "a calculated one from the Alexandria database"}, "ground_state": {"method": "r²SCAN", "program": "our DFT code", "energy_above_hull_meV_per_atom": 64, "magnetic_order": "none"}, "notes_on_the_results": {"notes": ["The remaining notes are on the crystal's structure and ground state.", "Started from a learned potential's guess instead, DFT relaxes the crystal into another form, with space group C2/m and 35.43 Å³ per atom, which is 9 meV per atom lower, and which the energy above the hull doesn't count."]}, "run_times": {"this_property": ["Our DFT code, r²SCAN single point with Bader charges (10 atoms, 270 k-points): 18 s on 16 vCPUs (AMD EPYC)."]}}